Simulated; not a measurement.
{"formula": "BiGaRh2S6", "space_group": "P2_1/m", "property": "Bader charges", "method": {"name": "r²SCAN, with Bader's analysis of the density", "program": "our DFT code", "known_error": "In our tests on over 100 crystals, our DFT code's and VASP's mean charges of an element differed by 0.01 e in the median, and by about 0.3 e at most, in perchlorates, where our DFT code's match a calculation with all the electrons."}, "notes": ["Sites are numbered by element in the order of the structure's list, and are given only where an element's atoms differ by 0.05 e or more.", "A Bader charge is not an oxidation state: in a salt it's usually smaller, and in an alloy it also counts how the atoms share the space.", "Our own script averages the atoms' charges, and gives any maximum of the density on a bond between two like atoms of a non-metal or metalloid to those atoms.", "The values leave out spin–orbit coupling."], "caution": "The crystal's structure or ground state is in some doubt; see the notes after the results.", "values": {"mean_charges_e": {"Bi": 1.32, "Ga": 1.29, "Rh": 0.62, "S": -0.64}, "charges_of_unlike_sites_e": {"S1": -0.67, "S2": -0.78, "S3": -0.56, "S4": -0.55, "S5": -0.6, "S6": -0.68}, "mean_basin_volumes_Å3": {"Bi": 21.9, "Ga": 12.7, "Rh": 14.2, "S": 22.6}}, "structure": {"cell": {"a": 10.569, "b": 3.668, "c": 11.506, "beta": 116.11}, "sites": [["Bi", "2e", 0.097, 0.25, 0.3704], ["Ga", "2e", 0.6622, 0.25, 0.9172], ["Rh", "2e", 0.2508, 0.25, 0.7552], ["Rh", "2e", 0.4568, 0.25, 0.3543], ["S", "2e", 0.0492, 0.25, 0.7996], ["S", "2e", 0.2504, 0.25, 0.1447], ["S", "2e", 0.457, 0.25, 0.7223], ["S", "2e", 0.6343, 0.25, 0.5693], ["S", "2e", 0.6398, 0.25, 0.1034], ["S", "2e", 0.8554, 0.25, 0.3921]], "relaxed_in": "r²SCAN", "starting_structure": "a calculated one from the Open Quantum Materials Database"}, "ground_state": {"method": "r²SCAN", "program": "our DFT code", "energy_above_hull_meV_per_atom": 3, "magnetic_order": "none"}, "notes_on_the_results": {"notes": ["The remaining notes are on the crystal's structure and ground state.", "Spin–orbit coupling narrows the gap in r²SCAN little, if at all. In our tests on such compounds of Pb, Bi or Po, that gap was typically 20 to 30% narrower than HSE06's, which may itself be too wide."]}, "run_times": {"this_property": ["Our DFT code, r²SCAN single point with Bader charges (20 atoms, 100 k-points): 13 s on 16 vCPUs (AMD EPYC)."]}}